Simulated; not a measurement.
{"formula": "Y4Ir3Ga", "space_group": "Pmm2", "property": "Mössbauer parameters", "of": {"nucleus": "193Ir"}, "method": {"name": "r²SCAN", "program": "dft", "known_error": "These runs use's own PAW data, which differ from the ground state's."}, "notes": ["Spin–orbit coupling is left out, which can move the gradients at and beside Ir. In our tests it moved some heavy elements' by next to nothing, and Bi's in Bi₂Se₃ by over half."], "values": {"sites": {"Ir1": {"isomer_shift_mm_per_s": 1.91, "quadrupole_splitting_mm_per_s": 2.37, "Vzz_1e21_V_per_m2": 15.1, "asymmetry": 0.31, "Vzz_axis": "along a"}, "Ir2": {"isomer_shift_mm_per_s": 2.09, "quadrupole_splitting_mm_per_s": 2.62, "Vzz_1e21_V_per_m2": 16.0, "asymmetry": 0.6, "Vzz_axis": "along a"}, "Ir3": {"isomer_shift_mm_per_s": 1.68, "quadrupole_splitting_mm_per_s": 4.09, "Vzz_1e21_V_per_m2": 26.3, "asymmetry": 0.22, "Vzz_axis": "along a"}}, "mean_isomer_shift_mm_per_s": 1.89}, "structure": {"cell": {"a": 3.921, "b": 4.241, "c": 10.588}, "sites": [["Y", "1a", 0, 0, 0], ["Y", "1b", 0, 0.5, 0.2988], ["Y", "1c", 0.5, 0, 0.5048], ["Y", "1d", 0.5, 0.5, 0.7801], ["Ir", "1a", 0, 0, 0.7295], ["Ir", "1b", 0, 0.5, 0.5677], ["Ir", "1c", 0.5, 0, 0.2133], ["Ga", "1d", 0.5, 0.5, 0.0802]], "relaxed_in": "r²SCAN", "starting_structure": "a calculated one from the Alexandria database"}, "ground_state": {"method": "r²SCAN", "program": "dft", "energy_above_hull_meV_per_atom": 68, "magnetic_order": "none"}, "notes_on_the_results": {"notes": ["The parameters are for atoms at rest. Velocities are for the γ ray of 73 keV. The splitting has the sign of eQVzz, for the ground level's tabulated quadrupole moment Q of +751 mb (Stone, IAEA, INDC(NDS)-0833, 2021). A site's number counts its element's sites in the structure's order.", "By Löwdin's projections in the DFT code, Ir1's d orbitals hold 8.21 electrons, and dxy + dx²−y² − (dxz + dyz)/2 − dz² is −0.10, with z along the axis of Vzz; Ir2's d orbitals hold 8.22 electrons, and dxy + dx²−y² − (dxz + dyz)/2 − dz² is −0.07, with z along the axis of Vzz; Ir3's d orbitals hold 8.17 electrons, and dxy + dx²−y² − (dxz + dyz)/2 − dz² is −0.12, with z along the axis of Vzz. These counts move charge from anions to cations, so they compare only between sites with like neighbours, and to about 0.03 electron. A positive imbalance makes Vzz more positive, but uneven p orbitals, which aren't counted, often outweigh it.", "The isomer shift is against Ir metal, from the density at the nucleus by a straight line that is fitted to the measured shifts of 7 sites. So few sites make the known error itself unsure, and five of them are complex ions, which we calculated in salts of our own choice."]}, "run_times": {"this_property": ["r²SCAN single point with electric field gradients (8 atoms, 2,340 k-points): 3.8 min on 4 vCPUs (Intel Xeon).", "r²SCAN single point with electric field gradients on a coarser k-mesh as a check (8 atoms, 1,056 k-points): 35 s on 4 vCPUs (Intel Xeon).", "r²SCAN single point (8 atoms, 528 k-points): 47 s on 4 vCPUs (AMD EPYC).", "Together these used 21 vCPU-minutes."]}}